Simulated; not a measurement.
{"formula": "Fr2PBr5", "space_group": "I4mm", "property": "refractive index and optical absorption", "method": {"name": "r²SCAN+rVV10 by independent particles, moved to HSE06's gap, without excitons, local fields, phonons or spin–orbit coupling", "program": "dft", "known_error": "In our tests on 54 crystals with direct gaps over 1.2 eV, it missed the refractive index measured below the gap by 3% on average, while Abbe numbers were about a quarter too high, and absorption near the edge was often only half the measured."}, "notes": ["The onsets share the error of HSE06's gap. In our tests on 150 semiconductors to which it gave 1 to 4 eV, HSE06 missed the measured gap by 0.3 eV on average, and was up to about 1 eV too narrow in ionic ones.", "Coordinates of k are in the reciprocal axes of the conventional cell.", "The remaining notes are on the crystal's structure and ground state.", "Nearly all the compounds of Fr from which the hull is built are copies of like elements' compounds, so a missing competing phase is likelier than usual.", "The gap of a halide in r²SCAN+rVV10 is typically 25 to 35% too narrow, by our tests."], "values": {"refractive_index_at_long_wavelengths": 1.97, "electronic_permittivity": 3.9, "refractive_index_at_589_nm": 2.08, "refractive_index_at_589_nm_by_polarisation": {"across c": 2.18, "along c": 1.87}, "birefringence_at_long_wavelengths": 0.23, "birefringence_at_589_nm": 0.313, "abbe_number": 11, "onset_of_direct_absorption_at_1_per_μm_eV": 3.38, "onset_above_band_gap_eV": 0.24, "onset_of_direct_absorption_at_10_per_μm_eV": 3.42, "direct_absorption_at_589_nm_per_μm": 0, "efficiency_of_an_ideal_solar_cell_0.5_μm_thick_by_direct_absorption_percent": 1.7}, "structure": {"cell": {"a": 7.937, "c": 9.897}, "sites": [["Fr", "4b", 0, 0.5, 0], ["P", "2a", 0, 0, 0.2331], ["Br", "2a", 0, 0, 0.004], ["Br", "8c", 0.231, 0.231, 0.2498]], "relaxed_in": "r²SCAN+rVV10", "starting_structure": "a guess, made by putting other elements into another crystal's structure, with its cell estimated from like compounds, by learned potentials and a fit to DFT's volumes"}, "ground_state": {"method": "r²SCAN+rVV10", "program": "dft", "energy_above_hull_meV_per_atom": 40, "magnetic_order": "none"}, "notes_on_the_results": {"notes": ["Every transition is moved up by 0.60 eV, which makes the least direct gap 3.38 eV, as in HSE06. The band gap in HSE06 is 3.14 eV, and without phonons nothing is absorbed between the two.", "The transition across r²SCAN+rVV10's least direct gap, at the zone-boundary point k = (0.5, 0, 0.5), is allowed: its Kane energy 2|p|²/m is 1.36 eV, as a mean over polarisations (2.0 across c and 0.11 along c).", "The polarisations' onsets lie close together: their spread, from where one reaches 1 per μm to where all do, is 0.02 eV.", "Up to 10 eV, the mean ε₂, smoothed by 0.1 eV, has 5 peaks, of which the lowest in energy and the most prominent are 3.4 at 3.6 eV, 6.1 at 4.3 eV, 3.6 at 5.3 eV and 4.2 at 9.4 eV.", "Sunlight (AM1.5G) offers 1.2 mA/cm² above the band gap of 3.14 eV, of which a film 500 nm thick on a mirror, with no reflection at its front, absorbs 0.6 by direct transitions. With only the radiative loss of a perfect absorber with that gap, a film's efficiency would be 1.7%."]}, "run_times": {"this_property": ["HSE06 single point with band energies (8 atoms, 3×3×3 k-mesh, bands at 4 k-points): 24 s on 16 vCPUs (Intel Xeon).", "r²SCAN+rVV10 single point with independent-particle optics, 2 runs (8 atoms, 75 k-points): 51 s (1 k-point for the optics, 21 empty bands) and 2.0 min (53 empty bands, k·p interpolation between the k-points) on 4 vCPUs (Intel Xeon).", "Together these used 18 vCPU-minutes."]}}